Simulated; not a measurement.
{"formula": "Sr2Ca2Zn3Si5", "space_group": "P-6m2", "property": "optical response and colour of a metal", "method": {"name": "r²SCAN", "program": "dft", "known_error": "In our tests on 21 metals, its reflectance near 633 nm missed the measured one by 4 percentage points in the median, but by 19 to 28 in copper, TiN and AuAl₂, and in an earlier test by 38 in VN."}, "notes": ["The spectrum is that of independent particles, without local fields or spin–orbit coupling. The free electrons' damping isn't calculated, but taken as 0.1 eV. The transitions between bands are smeared by 0.1 eV, and their lifetimes, which would smooth peaks and dips, are left out.", "A reflectance is a flat surface's at normal incidence, and the colour is that of its mirror reflection in daylight. They and ε are means over polarisations. The film is free-standing and has that mean ε, and the sunlight is AM1.5G. The sphere is far smaller than the wavelength, and a value for a range is a mean over photon energy. The dip is the lowest clear local minimum from 390 to 750 nm, and its place is only rough.", "The lowest plasmon is taken as the first energy at which ε₁ rises through zero with an ε₂ under 2, or under 5 if that zero is sharp. The strongest peak of energy loss can lie far higher. Over 8 eV ε₁ often grazes zero, so the plasmon can be many eV wide, and another zero could have counted. Its energy hasn't been tested against measurement."], "values": {"unscreened_plasma_energy_of_free_electrons_eV": 3.56, "least_unscreened_plasma_energy_over_polarisations_eV": 0.22, "polarisation_of_plasmon_and_onset": "across c", "lowest_plasmon_eV": 13.12, "interband_onset_eV": null, "reflectance_percent": {"450 nm": 42, "550 nm": 47, "633 nm": 47, "650 nm": 47}, "permittivity_at_633_nm": {"ε1": 6.5, "ε2": 18}, "dip_in_reflectance": {"wavelength_nm": 420, "reflectance_percent": 40}, "interband_ε2": {"0.5 eV": 8.4, "0.75 eV": 6.1, "1 eV": 10, "1.25 eV": 16, "1.5 eV": 14, "2 eV": 17, "3 eV": 13, "5 eV": 7.4}, "colour_CIELAB": {"L*": 74, "a*": 0, "b*": 5, "C*": 5}, "sunlight_absorbed_by_an_opaque_piece_percent": 53, "daylight_through_a_10_nm_film_percent": 29, "width_of_hyperbolic_range_eV": 0.52, "absorption_of_a_small_sphere_in_water_um2_per_um3": {"400 to 700 nm": 16, "700 to 1350 nm": 6.6}, "mean_interband_ε2_from_800_to_2500_nm": 11}, "structure": {"cell": {"a": 4.187, "c": 17.548}, "sites": [["Sr", "2g", 0, 0, 0.3673], ["Ca", "2g", 0, 0, 0.1189], ["Zn", "1c", "1/3", "2/3", 0], ["Zn", "2i", "2/3", "1/3", 0.2375], ["Si", "1d", "1/3", "2/3", 0.5], ["Si", "1e", "2/3", "1/3", 0], ["Si", "1f", "2/3", "1/3", 0.5], ["Si", "2h", "1/3", "2/3", 0.2366]], "relaxed_in": "r²SCAN", "starting_structure": "a calculated one, made by putting other elements into a structure from the Materials Project or the Crystallography Open Database and relaxing it with the learned potential PET-OMat"}, "ground_state": {"method": "r²SCAN", "program": "dft", "energy_above_hull_meV_per_atom": 34, "magnetic_order": "none"}, "notes_on_the_results": {"notes": ["The free electrons' plasma energy is 3.56 eV (4.4 across c and 0.2 along c). The plasmon is given for light polarised across c, where the crystal conducts best. That polarisation's ε₁ first rises through zero at 0.98 eV, but with an ε₂ of 10 that is too damped to count as a plasmon. The lowest zero that is sharp, or has little loss, is the plasmon at 13.12 eV.", "Up to 8 eV, the mean ε₂ of the transitions between bands has local peaks of 18 at 1.4 eV, 17 at 2.0 eV and 11 at 4.0 eV. For light polarised across c, the ε₂ of the transitions between bands is already over 1 at 0.3 eV, the lowest energy that is looked at, so no onset is given. A clear window, in which it stays under 1 just above the plasmon, is looked for only where the plasmon lies under 5 eV.", "Between 0.5 and 5 eV, a small sphere of it in water absorbs with its most prominent peak at 1.63 eV, where its cross-section for each volume is 8.7 μm² per μm³ and ε is 3.9 + 12i for the polarisation that absorbs most. By 5 eV that cross-section has risen further, to 61. The sphere's plasmon needs ε₁ near −3.5 and a small ε₂.", "From 0.3 eV, the lowest energy that is looked at, to 0.82 eV the crystal is hyperbolic: ε₁ is negative for one polarisation and positive for another, and in both larger in size than ε₂. The loss matters least at 0.52 eV, where ε is −55 + 24i across c and 18 + 1.6i along c. Its upper end is set by the negative ε₁, and just beyond it ε is −9.9 + 10i across c."]}, "run_times": {"this_property": ["r²SCAN single point with independent-particle optics (12 atoms, 363 k-points, 145 bands, k·p interpolation between the k-points): 1.9 min on 4 vCPUs (AMD EPYC)."]}}